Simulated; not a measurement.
{"formula": "La2Ag2Al3", "space_group": "C2/m", "property": "orbital make-up of the electronic states", "method": {"name": "r²SCAN, with Löwdin's projections of the states", "program": "our DFT code", "known_error": "In our tests on 61 crystals, our DFT code and VASP agreed within 0.05 eV on a centre and 1 point on a share nine times in ten, but another choice of orbitals often changes a share by 10 to 60% of itself, and typically moves a centre by 0.1 eV, or by 0.3 for an early metal's d and 0.7 for a metal's p."}, "notes": ["Our DFT code projects the states on free atoms' orbitals, made orthogonal by Löwdin's method, and our own script averages over energy, so counts and shares are approximate.", "A shell's centre is the mean energy of the middle 80% of its filled states, over all its element's atoms, and its marks are the means around their 10% and 90% points. Its count includes its share of the bonds, so a formally empty shell has one too.", "Energies are from the Fermi level, and states are counted down to −12 eV, or −17 for La 5d and Al 3p. A shell may have gaps between its marks, so its centre is a mean and needn't be a level. Weight in a distant band can pull a mark far out, and the centre too.", "Densities of states are of both spins, and are converged to about 5%, except beside narrow peaks and in dips. Those at the Fermi level are averaged over about 0.1 eV, so beside a steep edge they take in its tail.", "The rest of the states lies in shells that aren't named, such as most elements' outer s, or in no orbital, as between the atoms. Most metals' empty p shells aren't projected on, so their neighbours' counts and shares take in part of that weight.", "The d shell of La is wide enough to take in part of the neighbours' states, so its weight in the filled states and at the Fermi level can be too high.", "The f shell of La is empty in the free atom, so its count is mixed in from other states, and its weight in the filled states and at the Fermi level depends much on the projection."], "values": {"filled_shells": {"La 5d": {"electrons_per_atom": 2.3, "centre_eV": -1.85, "lower_mark_eV": -5.7, "upper_mark_eV": -0.2}, "La 4f": {"electrons_per_atom": 0.1, "centre_eV": -1.49, "lower_mark_eV": -5.1, "upper_mark_eV": -0.2}, "Ag 4d": {"electrons_per_atom": 9.7, "centre_eV": -5.29, "lower_mark_eV": -5.8, "upper_mark_eV": -4.5}, "Al 3p": {"electrons_per_atom": 2.3, "centre_eV": -2.42, "lower_mark_eV": -6.0, "upper_mark_eV": -0.4}}, "states_at_the_fermi_level_per_eV_per_atom": 0.56, "mean_states_per_eV_per_atom_in_ranges_from_the_fermi_level": {"−1.5 to 0 eV": 0.65, "−0.3 to 0 eV": 0.67, "0 to 0.3 eV": 0.52, "0 to 1.5 eV": 0.5}, "shares_at_the_fermi_level_percent": {"La 5d": 44, "Al 3p": 36, "La 4f": 4, "Ag 4d": 3, "the rest": 13}, "states_at_the_fermi_level_per_eV_per_atom_of_its_element": {"La 5d": 0.85, "La 4f": 0.085, "Ag 4d": 0.067, "Al 3p": 0.47}}, "structure": {"cell": {"a": 10.99, "b": 4.611, "c": 6.865, "beta": 114.16}, "sites": [["La", "4i", 0.3448, 0, 0.2179], ["Ag", "4i", 0.3545, 0, 0.7372], ["Al", "2a", 0, 0, 0], ["Al", "4i", 0.0941, 0, 0.4241]], "relaxed_in": "r²SCAN", "starting_structure": "a calculated one from the Alexandria database"}, "ground_state": {"method": "r²SCAN", "program": "our DFT code", "energy_above_hull_meV_per_atom": 61, "magnetic_order": "none"}, "notes_on_the_results": {"notes": ["Within 1.5 eV of the Fermi level the density of states, per eV and atom and averaged over about 0.1 eV, is highest (0.80) at −1.05 eV. It stays above half of that from −1.68 to +1.18 eV, which reaches beyond those 1.5 eV. Within 1.5 eV of the Fermi level it is lowest (0.39) at +1.25 eV."]}, "run_times": {"this_property": ["Our DFT code, r²SCAN single point with density of states (7 atoms, 486 k-points, 2,816-point k-mesh for the density of states): 20 s on 16 vCPUs (AMD EPYC)."]}}